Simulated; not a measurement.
{"film": "amorphous In–Ga–Zn oxide (In:Ga:Zn = 4:1:1)", "defect": "an oxygen vacancy", "method": "Plane-wave PAW DFT in VASP 6.6.1, with the potentials In_d, Ga_d_GW, Zn, O and H, at 450 eV, in a periodic amorphous cell of about 72 metal atoms, made self-consistent at the one k-point (¼, ¼, ¼). Each run begins with a rough one in PBEsol, which in a charged cell gives a BRMIX warning, as it starts from neutral atoms. Every run is a single point at a structure that r²SCAN relaxed in our DFT code, in a cell that a learned potential had quenched. A defect's structure is a minimum from a search about one site. It needn't be the lowest there, nor its charge the stable one. The cell has one defect for about 100 O, and a uniform background cancels any charge. Its O are matched to the perfect film's by the least movement, which also names any vacant site, and a distance from the defect is from the nearest of that site and its H. The O K edge is the absorption of X-rays by one O's 1s electron, in the dipole approximation, as the mean of three polarisations. The cell is made self-consistent, without spin, with a whole 1s electron or half of one taken from that O and from the cell, in the meta-GGA r²SCAN or LAK. With that density held, the empty levels are found at four special k-points. A line's energy is its level, plus the cost in total energy of the whole hole in the same functional, plus one constant for each method, which puts crystalline ZnO's highest peak at 537.6 eV, the median of seven published spectra, which span 1.1 eV. Lines are Gaussians, 1 eV wide at half height, and there are no vibrations or excitations of a second electron. Everything is for 528 to 548 eV. The edge is where the cross-section first reaches 0.25 Mb, the mean energy is weighted by it, and a peak is a maximum that stands out by 3% of the highest. An initial-state shift is the depth of r²SCAN's 1s level with no hole, less the mean in the perfect cell. For that, the levels of the half of the atoms that lie furthest from the defect are aligned with the perfect cell's. The O is the hydroxyl's, or at a vacancy the one within 4 Å whose level the vacancy changes most, up or down. It's compared with the O at the same site of the perfect film. A film's spectrum would be the mean over all its O. The initial-state shifts aren't corrected for the charged defect's periodic images or background. In, Ga and Zn count as bonded to O within 2.65, 2.35 and 2.5 Å, and to H within 2.45, 2.2 and 2.25, and H to O within 1.3.", "film's_making": "The film is modelled by 7 cubic, periodic and stoichiometric cells of 174 atoms, with no surface and no hydrogen of their own. A learned potential cooled each from a melt, at 10 K/ps from 1,900 to 700 K, at no pressure. 1 more of this film's cells was dropped for beginning to crystallise. r²SCAN relaxed the cells to zero pressure, though a cube keeps a shear stress of about 1 GPa, and aged them: it put a vacancy (neutral, and +2) or a proton at each O, or a hydride beside each metal atom, relaxed, undid that and relaxed again, and kept any form that was over 0.04 eV lower with no O–O or metal–metal bond. A wider search can still find lower ones. A sputtered or ALD film isn't made so, and its structure may differ.", "known_errors": "At three sites in r²SCAN with a whole hole, a 3×3×3 mesh in place of the four k-points changed the cross-section by 1% on average, and moved the edge and peaks by at most 0.1 eV, though a faint peak can come or go. No larger cell was tried, and no second code has repeated a spectrum.", "lab_check": "Six measured peaks of crystalline β-Ga₂O₃, In₂O₃ and Mg(OH)₂ were compared with our nearest ones. On the scale that we had fixed beforehand, from the highest peaks of ZnO and MgO, r²SCAN's with a whole hole were 1.0 eV off on average, or 30% of the peaks' spacing, which misses our bar of 15%. That matched different peaks of MgO, so after seeing the spectra we set the scale here on ZnO alone. On it the miss is 0.5 eV (15%) with a whole hole in either functional, which is no fresh test. Half a hole does as well on the oxides, but gives no separate first peak in the hydroxide. The heights weren't checked, and we found no measured spectrum of a film like these or of a defect.", "series": "O K edges: oxygen vacancies in amorphous In–Ga–Zn oxide (In:Ga:Zn = 4:1:1)", "cell": {"name": "cell 6, site 86", "atoms_with_no_defect": "In48 Ga12 Zn12 O102", "side_Å": 13.17, "film's_density_g/cm³": 6.37}, "charge": "+2", "metals_about_the_vacant_site_in_the_perfect_film": "In2Ga", "atoms_within_4_Å_of_the_defect_or_described_below,_by_their_numbers_in_this_cell,_xyz_in_Å": "the vacant site: 0.00 0.00 0.00; O 110: 0.23 -1.49 -0.14; Ga 53: -0.47 -1.44 1.55; In 39: -0.67 -1.01 -1.95; In 15: 1.95 1.38 0.32; O 114: -1.53 -0.03 1.94; O 164: -2.64 -0.39 -0.85; O 160: 1.01 1.35 2.24; O 139: 0.60 2.72 -0.55; Zn 71: 2.08 -2.10 -0.20; In 46: -2.73 1.13 0.72; O 105: 2.98 -0.44 0.46; O 111: 1.33 -0.17 -2.81; O 133: 1.06 -1.55 2.58; O 161: -1.18 0.84 -2.98; In 26: -0.71 2.68 -2.10; O 73: -2.45 2.55 -0.85; In 33: -0.89 1.29 3.40; O 146: -1.63 -2.79 2.12; Zn 68: 1.74 0.04 3.58", "about_this_form": ["The film doesn't go back once this defect is undone, so its changes include a lasting rearrangement."], "O": "atom 110", "is": "the most changed O within 4 Å", "neighbours_(and_how_many_O_each_metal_has)": "Ga at 1.83 Å (4 O), Zn at 1.95 Å (4 O), In at 2.08 Å (6 O)", "from_the_defect_Å": 1.52, "in_the_perfect_film": "Ga at 1.89 Å (5 O), In at 2.27 Å (5 O), In at 2.28 Å (6 O), In at 2.34 Å (7 O)", "moved_from_there_Å": 1.29, "initial-state_shift_in_r²SCAN_eV": 0.36, "of_which_the_change_from_the_perfect_film_eV": 0.7, "absorption_in_the_perfect_film": {"cross-section_in_Mb_at_every_0.5_eV_from_528_eV": {"r²SCAN, whole hole": "0.00 0.00 0.00 0.00 0.01 0.02 0.06 0.13 0.27 0.56 0.91 1.12 1.11 0.92 0.67 0.53 0.53 0.63 0.77 0.84 0.82 0.75 0.70 0.66 0.60 0.59 0.59 0.52 0.40 0.30 0.25 0.23 0.24 0.25 0.27 0.30 0.32 0.34 0.37 0.39 0.42", "r²SCAN, half a hole": "0.00 0.00 0.00 0.01 0.02 0.05 0.10 0.17 0.32 0.57 0.89 1.06 1.04 0.96 0.79 0.64 0.64 0.76 0.92 0.99 0.96 0.92 0.88 0.81 0.79 0.81 0.79 0.67 0.51 0.37 0.30 0.30 0.30 0.31 0.33 0.34 0.35 0.37 0.39 0.43 0.47", "LAK, whole hole": "0.00 0.00 0.00 0.00 0.01 0.02 0.06 0.13 0.28 0.56 0.89 1.08 1.06 0.87 0.65 0.55 0.54 0.61 0.72 0.79 0.79 0.72 0.68 0.65 0.58 0.56 0.56 0.51 0.42 0.32 0.25 0.22 0.23 0.24 0.27 0.30 0.32 0.34 0.36 0.38 0.41"}, "peaks_in_eV_(and_Mb)": {"r²SCAN, whole hole": "533.7 (1.14), 537.6 (0.85)", "r²SCAN, half a hole": "533.6 (1.07), 537.5 (0.99)", "LAK, whole hole": "533.7 (1.10), 537.7 (0.80)"}, "edge_eV": {"r²SCAN, whole hole": 531.95, "r²SCAN, half a hole": 531.79, "LAK, whole hole": 531.93}, "mean_energy_eV": {"r²SCAN, whole hole": 538.32, "r²SCAN, half a hole": 538.49, "LAK, whole hole": 538.33}}, "absorption_with_the_defect": {"cross-section_in_Mb_at_every_0.5_eV_from_528_eV": {"r²SCAN, whole hole": "0.00 0.00 0.00 0.00 0.00 0.00 0.02 0.07 0.19 0.37 0.62 0.87 1.06 1.08 0.97 0.94 1.01 0.95 0.74 0.63 0.59 0.54 0.47 0.41 0.42 0.44 0.45 0.46 0.45 0.44 0.40 0.39 0.40 0.41 0.40 0.41 0.45 0.49 0.47 0.39 0.34", "r²SCAN, half a hole": "0.00 0.00 0.00 0.00 0.00 0.02 0.06 0.13 0.23 0.37 0.53 0.73 0.90 0.95 0.92 1.00 1.21 1.24 1.05 0.93 0.81 0.69 0.57 0.52 0.53 0.55 0.57 0.58 0.57 0.52 0.47 0.47 0.49 0.48 0.46 0.49 0.54 0.56 0.50 0.42 0.38", "LAK, whole hole": "0.00 0.00 0.00 0.00 0.00 0.00 0.03 0.09 0.21 0.41 0.67 0.90 1.05 1.05 0.92 0.88 0.96 0.95 0.74 0.60 0.56 0.51 0.44 0.39 0.41 0.43 0.44 0.44 0.43 0.42 0.39 0.38 0.38 0.40 0.40 0.40 0.45 0.49 0.46 0.38 0.32"}, "peaks_in_eV_(and_Mb)": {"r²SCAN, whole hole": "534.3 (1.09), 536.1 (1.01), 541.5 (0.46), 546.6 (0.49)", "r²SCAN, half a hole": "536.3 (1.27), 541.6 (0.58), 546.4 (0.56)", "LAK, whole hole": "534.2 (1.07), 536.2 (0.98), 541.4 (0.44), 546.6 (0.49)"}, "edge_eV": {"r²SCAN, whole hole": 532.19, "r²SCAN, half a hole": 532.07, "LAK, whole hole": 532.11}, "mean_energy_eV": {"r²SCAN, whole hole": 538.76, "r²SCAN, half a hole": 539.0, "LAK, whole hole": 538.69}}, "change_from_the_perfect_film_eV": {"edge": {"r²SCAN, whole hole": 0.24, "r²SCAN, half a hole": 0.28, "LAK, whole hole": 0.19}, "mean energy": {"r²SCAN, whole hole": 0.44, "r²SCAN, half a hole": 0.51, "LAK, whole hole": 0.37}}, "run_times": ["r²SCAN ground state, with core levels and field gradients, in VASP, 2 runs (173 to 174 atoms): 513 to 996 s each on 16 vCPUs (AMD EPYC).", "r²SCAN single point with a core hole, and its absorption at that density, in VASP, 2 runs (173 to 174 atoms): 2,387 to 3,000 s each on 16 vCPUs (AMD EPYC, Intel Xeon).", "r²SCAN single point with half a core hole, and its absorption at that density, in VASP, 2 runs (173 to 174 atoms): 2,077 to 2,291 s each on 16 vCPUs (AMD EPYC, Intel Xeon).", "LAK single point with a core hole, and its absorption at that density, in VASP, 2 runs (173 to 174 atoms): 2,683 to 2,746 s each on 16 vCPUs (AMD EPYC).", "LAK ground state, with core levels and field gradients, in VASP, 2 runs (173 to 174 atoms): 721 to 967 s each on 16 vCPUs (AMD EPYC, Intel Xeon)."]}